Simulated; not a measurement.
{"formula": "BiGaZrO5", "space_group": "C2/c", "property": "Seebeck coefficient against doping and temperature", "of": {"carriers": "electrons"}, "method": {"name": "Boltzmann equation at a constant relaxation time, on r²SCAN's bands with spin–orbit coupling", "program": "The DFT code and BoltzTraP2 26.3.1", "known_error": "In our only tests with gaps over 1 eV in r²SCAN, on three oxides and TiCoSb, whose gaps reach 2.2 eV, it fell short of all 14 measured coefficients, typically by a third."}, "notes": ["BoltzTraP2 interpolated the bands from 297 k-points that symmetry leaves distinct, and misses further points near the edges by about 1 meV.", "Each mass is that of one parabolic band with as many electrons and the same conductivity or Seebeck coefficient.", "The values without an axis are for grains of all orientations side by side. In so low a symmetry the axes are the conductivity's principal ones, which are found anew at each doping and temperature.", "While one sign of carrier conducts, the coefficient depends on how the relaxation time changes with energy, and not on its length. The second set of values has scattering in proportion to the density of states, which in doped crystals missed measurements by more, nearly always falling short, and sometimes had the wrong sign.", "The highest power factor is sought among the dopings of 10¹⁷ to 10²¹ per cm³ that give the coefficient the carriers' own sign, and leave the Fermi level within 0.5 eV of the gap.", "Doping only moves the Fermi level in the static crystal's bands, which is crude at 10²¹ per cm³. Phonon drag and polarons are left out, and whether the crystal can be so doped or so heated isn't calculated.", "The remaining notes are on the crystal's structure and ground state.", "With spin–orbit coupling a gap in r²SCAN is usually too narrow, so it needn't be nearer the real one than the gap without."], "structure": {"cell": {"a": 6.82, "b": 9.336, "c": 7.478, "beta": 112.98}, "sites": [["Bi", "4e", 0, 0.3283, 0.25], ["Ga", "4e", 0, 0.6777, 0.25], ["Zr", "4a", 0, 0, 0], ["O", "4e", 0, 0.0904, 0.25], ["O", "8f", 0.1177, 0.2073, 0.6164], ["O", "8f", 0.1832, 0.4445, 0.9289]], "relaxed_in": "r²SCAN", "starting_structure": "a calculated one from the Alexandria database"}, "values": {"net_doping_per_cm3": [1e+18, 1e+19, 1e+20, 1e+21], "seebeck_coefficient_microvolt_per_K": {"300 K": [-606, -409, -220, -74], "600 K": [-698, -500, -304, -124], "900 K": [-741, -543, -345, -153]}, "seebeck_coefficient_with_scattering_by_density_of_states_microvolt_per_K": {"300 K": [-539, -342, -160, -52], "600 K": [-646, -448, -255, -101], "900 K": [-705, -507, -312, -136]}, "seebeck_coefficient_by_axis_microvolt_per_K": {"best conducting": {"300 K": [-615, -418, -229, -81], "600 K": [-709, -511, -315, -132], "900 K": [-751, -553, -355, -162]}, "second": {"300 K": [-579, -381, -191, -66], "600 K": [-658, -460, -263, -104], "900 K": [-720, -522, -324, -127]}, "third": {"300 K": [-603, -405, -216, -45], "600 K": [-686, -488, -291, -81], "900 K": [-696, -497, -300, -105]}}, "conductivity_over_relaxation_time_1e18_per_ohm_m_s": {"300 K": [0.021, 0.21, 2.0, 17], "600 K": [0.018, 0.18, 1.8, 16], "900 K": [0.016, 0.16, 1.6, 15]}, "conductivity_over_relaxation_time_by_axis_1e18_per_ohm_m_s": {"best conducting": {"300 K": [0.042, 0.42, 4.2, 38], "600 K": [0.039, 0.39, 3.9, 37], "900 K": [0.037, 0.37, 3.7, 35]}, "second": {"300 K": [0.012, 0.12, 1.1, 6.7], "600 K": [0.008, 0.079, 0.75, 5.8], "900 K": [0.0059, 0.059, 0.58, 4.9]}, "third": {"300 K": [0.0089, 0.089, 0.86, 6.1], "600 K": [0.0072, 0.072, 0.7, 5.1], "900 K": [0.0058, 0.058, 0.56, 4.1]}}, "fermi_level_above_the_conduction_band_bottom_eV": {"300 K": [-0.12, -0.06, 0.01, 0.13], "600 K": [-0.29, -0.18, -0.05, 0.11], "900 K": [-0.49, -0.31, -0.13, 0.09]}, "conductivity_mass_in_electron_masses": {"300 K": [1.3, 1.3, 1.4, 1.7], "600 K": [1.6, 1.6, 1.6, 1.8], "900 K": [1.7, 1.7, 1.8, 1.9]}, "seebeck_mass_in_electron_masses": {"300 K": [2.4, 2.4, 2.5, 2.6], "600 K": [2.4, 2.4, 2.5, 2.3], "900 K": [2.3, 2.3, 2.3, 2.1]}, "highest_power_factor_over_relaxation_time_1e10_W_per_m_K2_s": {"300 K": 12, "600 K": 26, "900 K": 35}, "doping_at_that_power_factor_per_cm3": {"300 K": 3e+20, "600 K": 6e+20, "900 K": 8e+20}, "seebeck_coefficient_at_that_power_factor_microvolt_per_K": {"300 K": -137, "600 K": -163, "900 K": -175}, "gap_of_these_bands_eV": 2.07}, "ground_state": {"method": "r²SCAN", "program": "dft", "energy_above_hull_meV_per_atom": 95, "magnetic_order": "none"}, "notes_on_the_results": {"notes": ["The bands have a gap of 2.07 eV, against a gap of 2.42 eV without spin–orbit coupling.", "Within 0.3 eV of their bottom, the conduction bands have minima at a point near k = (0.24, 0.01, −0.28) (2 valleys). Here k is in the reciprocal axes of the conventional cell. Valleys with a barrier of under 15 meV between them count as one.", "The remaining notes are on the crystal's structure and ground state.", "Without spin–orbit coupling, a wide gap in r²SCAN of an oxide of Bi is typically within about 10% of the measured edge of absorption."]}, "run_times": {"this_property": ["r²SCAN+SOC single point with band energies, 3 runs (16 atoms, 45 k-points): from 35 s (bands at 54 k-points) to 71 s (bands at 219 k-points) on 16 vCPUs (Intel Xeon), summing to 2.4 min.", "BoltzTraP2, band interpolation and Boltzmann transport (16 atoms, 9 bands, 297 irreducible k-points): 8 s on 4 vCPUs (Intel Xeon).", "BoltzTraP2, band interpolation and search for valleys (16 atoms, 9 bands, 297 irreducible k-points): 5 s on 4 vCPUs (Intel Xeon).", "Together these used 40 vCPU-minutes."]}}